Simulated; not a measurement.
{"property": "adsorption energy", "adsorbate": "GaMe3", "adsorbate_name": "trimethylgallium", "adsorbate_formula": "C3H9Ga", "surface": "bare hexagonal La₂O₃(0001)", "series": ["Adsorption of the compounds MMe3 on bare hexagonal La₂O₃(0001), changing the central atom M", "Adsorption of GaMe3 on bare oxides, changing the oxide", "Adsorption of GaMe3 on hexagonal La₂O₃(0001), changing how the surface is ended"], "definition": "The energy of the slab with one adsorbate, less those of the relaxed clean slab and the free adsorbate, so that a negative one means binding. It has no zero-point, thermal or spin–orbit term.", "method": "Plane-wave PAW DFT, with a dipole correction and Gaussian smearing of 0.01 eV, extrapolated to none. r²SCAN+rVV10 relaxed the slabs at a cutoff of 570 eV with the Γ point. rev-vdW-DF2, RPBE-D3, HSE06-D3 and ωB97M-V are self-consistent single points on those structures, at 510 eV (570 for ωB97M-V). D3 is the dftd3 library's, with zero damping for RPBE and Becke–Johnson damping for HSE06. The free adsorbate is in a box, at Γ, relaxed from a conformer that the learned potential OrbMol chose. The DFT code's cutoffs are the middle of a smooth edge, and its single points have its search for lower electronic states. The slab's runs have no spin, and that with the adsorbate was tested for a magnetic state.", "slab": "The slab was cut from the bulk crystal, with 2 layers of five planes, of which the lowest is held. Its back is bare and relaxed. Its cell has 54 O and 36 La, and one adsorbate on one side, which is 0.83 per nm².", "search": "The learned potential PET-MAD with D3 and another learned potential proposed poses from 240 starts and 48 further moves. DFT took a few steps in 8 trials, and went on to relax 4. The search was for the whole molecule, and didn't look for its reactions, whose products may lie much lower. Starts were put in contact, so a barrier may lie between the gas and a structure here.", "known_errors": "Against 25 measured energies of small molecules on bare MgO, TiO₂ and ZnO, r²SCAN+rVV10 passed our check. It missed them by 0.12 eV on average (20% of their mean), always binding too strongly, and changes between like cases by 0.08 eV (23%). The other methods' errors in the energies were 9% in rev-vdW-DF2, 17% in RPBE-D3, 24% in HSE06-D3 and 19% in ωB97M-V. None of those adsorbates had Ga, so this case counts as unchecked. In 76 adsorptions of molecules on silicon and, less often, its oxide and nitride, mostly weak ones, the mean differences from our values corrected to CCSD(T) were 8% (0.05 eV) for r²SCAN+rVV10, 10% for rev-vdW-DF2, 12% for ωB97M-V, 15% for RPBE-D3 and 17% for HSE06-D3. In 70 random cases, two searches that were at least as thorough as this one differed by over 0.05 eV in five (by up to 1.2 eV, or about 50%), and in a sixth only one of them found a minimum with the molecule whole. So a lower structure is missed in a few per cent or more. In 25 cases, 1.3 to 2 times the area moved the energy by 0.02 eV on average (1%), and 0.19 at most. In 27 cases on nine crystalline faces, a slab half as thick again moved it by 0.01 eV on average (1%) and 0.08 at most, but on rutile TiO₂(110) the thickness moved it by up to 0.3 eV (12%).", "adsorption_energy_eV": {"r²SCAN+rVV10": -1.85, "rev-vdW-DF2": -1.47, "RPBE-D3": -1.27, "HSE06-D3": -2.07, "ωB97M-V": -1.85}, "agreement": "The 5 functionals agree on the sign. They span 0.80 eV, or 43% of r²SCAN+rVV10's value.", "log10_of_the_desorption_rate_per_s": {"about": "Only an estimate, which takes the binding energy for the barrier. Its prefactor of 1e16 per second is assumed, and could be off by two or three powers of ten. Each 0.1 eV of error in the energy is about another, and r²SCAN+rVV10 mostly binds too strongly, so the true rate is probably higher, and may lie outside the range. A reaction may come first.", "150 °C": {"r²SCAN+rVV10": -6, "range_over_the_functionals": [-9, 1]}, "300 °C": {"r²SCAN+rVV10": 0, "range_over_the_functionals": [-2, 5]}}, "in_r²SCAN+rVV10": {"geometry": {"about": "A bond here is a distance within 0.4 Å of the sum of two covalent radii, or 0.3 Å with H.", "binding": "Its Ga is bonded to 1 O of the surface; 3 of its C are each bonded to 1 La of the surface.", "bonds_to_the_surface": {"adsorbate Ga (which had bonds to 3 C) to surface O (which had bonds to 3 La)": {"ang": [1.97], "bond_index_ICOBI": [0.5]}, "adsorbate C (which had bonds to 1 Ga and 3 H) to surface La (which had bonds to 6 O)": {"ang": [3.08, 3.08, 3.08], "bond_index_ICOBI": [0.1, 0.1, 0.1]}}, "height_of_its_lowest_Ga_over_the_outermost_O_ang": 2.03, "its_most_changed_bonds_free_and_adsorbed_ang": {"Ga–C": [[1.96, 2.004], [1.96, 2.004], [1.96, 2.004]]}, "angles_free_and_adsorbed_deg": {"at its bonded Ga": [[119.9, 120.0, 120.1], [114.5, 114.5, 114.5]]}, "largest_move_in_the_slab_but_for_H_ang": {"La": 0.07}, "shortest_distance_to_its_periodic_images_ang": 6.56}, "parts_of_the_energy_eV": {"straining_the_slab": 0.14, "straining_the_adsorbate": 0.36, "joining_the_two_in_those_shapes": -2.35}, "rVV10's_term_within_the_whole_eV": -0.43, "bader_charges_e": {"net_on_the_adsorbate's_atoms": -0.11, "at_its_closest_bonds_before_and_after": {"adsorbate Ga (which had bonds to 3 C)": [1.31, 1.41], "surface O (which had bonds to 3 La)": [-1.38, -1.39], "adsorbate C (which had bonds to 1 Ga and 3 H)": [-0.41, -0.47], "surface La (which had bonds to 6 O)": [2.09, 2.1]}}, "dipole_of_the_free_adsorbate_debye": 0.0, "shift_of_the_vacuum_level_on_adsorption_eV": 0.3, "structure": {"about": "In Å, from the slab's nearest atom, with z along the outward normal.", "cell_ang": [[11.786, 0.0, 0.0], [-5.893, 10.207, 0.0], [0.0, 0.0, 31.0]], "adsorbate": ["Ga 0.00 0.00 1.97", "C 0.00 1.95 2.45", "H 0.89 2.50 2.13", "H 0.00 1.99 3.54", "H -0.89 2.50 2.13", "C -1.69 -0.97 2.45", "H -1.73 -0.99 3.54", "H -1.72 -2.02 2.13", "H -2.61 -0.48 2.13", "C 1.69 -0.97 2.45", "H 1.72 -2.02 2.13", "H 2.61 -0.48 2.13", "H 1.73 -1.00 3.54"], "nearest_atoms_of_the_slab": ["O 0.00 0.00 0.00", "O -3.96 0.01 -0.08", "O 1.99 3.42 -0.08", "O 1.97 -3.43 -0.08", "O 3.96 0.01 -0.08", "O -1.99 3.42 -0.08", "O -1.97 -3.43 -0.08", "La -2.02 -1.17 -0.61", "La 2.02 -1.17 -0.61", "La 0.00 2.33 -0.61"]}}, "orbital_levels_from_the_vacuum_eV": {"about": "A thin slab's edges differ from a thick crystal's, and may be those of either face. An empty level within 1.2 eV of the vacuum is left out.", "r²SCAN+rVV10": {"clean_slab_over_the_whole_zone": {"highest_filled": -5.74, "lowest_empty": -1.34}, "free_adsorbate": {"highest_filled": -6.41}, "clean_slab_on_the_mesh": {"highest_filled": -5.81, "lowest_empty": -1.34}, "with_the_adsorbate_on_the_mesh": {"highest_filled": -6.06, "lowest_empty": -1.65, "shares_of_those_on_the_adsorbate": [0.51, 0.0]}}, "HSE06": {"clean_slab_over_the_whole_zone": {"highest_filled": -6.36}, "free_adsorbate": {"highest_filled": -7.02}, "clean_slab_on_the_mesh": {"highest_filled": -6.44}, "with_the_adsorbate_on_the_mesh": {"highest_filled": -6.65, "lowest_empty": -1.34, "shares_of_those_on_the_adsorbate": [0.68, 0.02]}}}, "runs_below": "They are those on the slab with its adsorbate, and any that ran out of memory. The references' had like inputs, and are left out with their warnings. The first steps were stopped after six on purpose, which the DFT code can call a failure.", "run_times": ["relaxations with a learned potential, and not DFT (103 atoms): 27 s on one shared H100.", "search for poses with the learned potential PET-MAD-S 1.6.0 and D3 (103 atoms): 691 s on 16 vCPUs (Intel Xeon).", "r²SCAN+rVV10 first steps from several poses in the DFT code, 2 runs (103 atoms): 380 to 448 s each on 8 vCPUs (AMD EPYC).", "r²SCAN+rVV10 relaxation, 3 runs (103 atoms): 76 to 217 s each on 8 vCPUs (AMD EPYC).", "r²SCAN+rVV10 single point (103 atoms): 369 s on 8 vCPUs (AMD EPYC).", "rev-vdW-DF2 and RPBE single points (103 atoms): 63 s on 8 vCPUs (AMD EPYC).", "HSE06 single point (103 atoms): 14 s on one H200.", "ωB97M-V single point (103 atoms): 23 s on one H200."]}